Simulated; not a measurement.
{"step": "HCOOH* → COOH* + H*", "covered_by": "acac*, 3 in the cell, or 1.7 a nm²", "abbreviations": {"acac": "acetylacetonate, C5H7O2"}, "face": "Rh(211)", "about": "Part of a network of reactions for the thermal atomic layer deposition of Rh on itself. The slab was cut from the crystal at rev-vdW-DF2's lattice (a = 3.811 Å), and is 8.4 Å thick, with its lowest 50% of atoms held. It has (111) terraces three atoms wide, between (100) steps. In rev-vdW-DF2's tests of this slab with Cl, CO and an adatom, a finer k-mesh than the energies' moved an energy of adsorption by up to 0.02 eV (1.3%), a wider cell (where the site was the same) by 0.006 eV (0.4%), and more held layers by 0.03 eV (1.7%), where the percentages are of those energies' mean size. The clean slab has no moment in rev-vdW-DF2, but r²SCAN+rVV10 has a magnetic state that is 2 meV an atom lower, which isn't used.", "method": "Plane-wave PAW DFT in our DFT code. rev-vdW-DF2 made the structures and vibrations, from starts that learned potentials proposed, and r²SCAN+rVV10, optB88-vdW and RPBE are single points on those structures. optB88-vdW is close kin to rev-vdW-DF2, so their agreement shows little. RPBE has no dispersion, so it binds large fragments too weakly, to the slab and to each other. A star marks what is adsorbed. Energies are electronic, with no zero-point energy unless they say so. PET-MAD ran with D3 dispersion. The slab is Rh120, with its lowest 60 atoms held, in a cell of 1.78 nm² by 25 Å, with a dipole correction. Its k-mesh is 2×2 shifted for structures and 2×2 shifted for energies, which are extrapolated from a Gaussian smearing of 0.2 eV. Each energy had a search for lower electronic states. rev-vdW-DF2's also tested for a magnet, and the other methods have spin only where it found one. In a bond or a structure the slab's atoms are marked (s) and the layer's (l), and z is from the slab's highest atom under the layer alone. Atoms count as bonded within 1.22 times the sum of their covalent radii plus 0.1 Å, and hollows of different stacking aren't told apart. Wavenumbers are with the slab held still, so by the reduced mass the stretch of a bond to one of its atoms is too low, by up to about half where that atom is much the lighter. The layer is held still too, so the stretch of a heavy atom's bond to one of its light atoms can be several times too low. The layer's copies are spectators, and whatever the equation names is added to them. Every structure has that same count, which stay whole on the slab but are arranged anew, and its energy is taken against the layer alone, as its own search arranged it, which needn't be the lowest way. What is added can squeeze the spectators into the rest of a small cell, which can cost more than on a wide face at this coverage. Only a metal atom that is added, bare or in a complex, may bond to spectators, and not if one of its ligands is their like. Any other bond to one counts as another species, and so as another step. Whether such a layer would form, or last at a process's temperature, isn't tested here. Each reactant and product is at its lowest found, in a cell of its own with the whole layer.", "the_layer_alone_in_rev-vdW-DF2": {"copies_by_their_bonds": {"C to 1 Rh (×2); O to 1 Rh (×2)": 2, "C to 1 Rh (×3); O to 1 Rh (×2)": 1}}, "search": "The learned potential PET-MAD began 18 scans and 40 guesses with the bonds half made, tried tops in 80 further arrangements of the spectators, and refined the lowest. DFT tried 4 of its lowest paths, and a lower one may exist. Moves between sites, of the spectators too, are taken to be faster than the step.", "known_errors": ["Against 15 barriers of small molecules on Ru, Rh, Ir and NiAl, derived from measurements (three are those of functionals that match molecular beams, one of them RPBE), the mean absolute error was 0.41 eV (46% of the mean size) in rev-vdW-DF2, 0.50 (55%) in r²SCAN+rVV10, 0.35 (39%) in optB88-vdW and 0.16 (18%) in RPBE. On average rev-vdW-DF2 put the 7 from the gas 0.56 eV (77%) too low, the 5 splittings on the surface 0.29 eV (31%) too low and the 3 recombinations 0.28 eV (22%) too high. In rev-vdW-DF2, 29 differences between them of over 0.2 eV (0.87 on average) were 58% off, and 86% had the right sign. So rev-vdW-DF2 missed our pass mark (0.2 eV and 25%, with differences under 50% off and 85% right in sign). RPBE met it. Trends between faces are barely tested. No measured case had a halogen, a precursor or a large ligand, or was on Mo or a silicide.", "That check is of clean faces. Among spectators only two values were checked, water's binding among O on Ru and CO's barrier to burning among O on Rh (with 0.44 of a layer, against the measured 0.5), and the mean absolute error was 0.18 eV (20% of the mean size) in rev-vdW-DF2, 0.33 (37%) in r²SCAN+rVV10, 0.18 (21%) in optB88-vdW and 0.27 (30%) in RPBE. These are too few for a pass.", "A lower arrangement may exist. A fragment that is no step's reactant has seldom had such a start.", "Of 161 random states and tops on covered faces, a search twice as long from another seed found one lower by over 0.1 eV for 29 (18%), by 1.12 eV at most, and only a higher one for 25. It found one for 1 of the 2 that had none.", "In 14 random cases with no spin in the narrower cells, VASP's r²SCAN+rVV10 gave the saddles' heights over their two ends within 0.008 eV of this program's on average (1.0% of their mean size), and 0.04 eV at worst."], "outcome": "On the lowest proposed path DFT found no saddle, and its start relaxed straight to the products. The top is no stationary point: DFT relaxed it with its reacting coordinates held where PET-MAD's path was highest, and with springs on any other bond within the adsorbate that was about to part.", "top_above_the_reactants_eV": {"covered": {"rev-vdW-DF2": 0.18, "r²SCAN+rVV10": 0.08, "optB88-vdW": 0.3}, "clean": {"rev-vdW-DF2": 0.16, "r²SCAN+rVV10": 0.08, "optB88-vdW": 0.23, "RPBE": 0.25}}, "top_above_the_free_molecule_eV": {"covered": {"rev-vdW-DF2": -0.77, "r²SCAN+rVV10": -1.07, "optB88-vdW": -0.71, "RPBE": 0.08, "range": "1.15 eV, 175% of their mean size (0.36 eV without RPBE)", "signs": "differ, but only by RPBE's"}, "clean": {"rev-vdW-DF2": -0.84, "r²SCAN+rVV10": -1.11, "optB88-vdW": -0.8, "RPBE": -0.13}}, "top_above_the_products_eV": {"covered": {"rev-vdW-DF2": 1.12, "r²SCAN+rVV10": 1.12, "optB88-vdW": 1.16, "RPBE": 1.15, "range": "0.04 eV, 4% of their mean size (0.04 eV without RPBE)"}, "clean": {"rev-vdW-DF2": 0.72, "r²SCAN+rVV10": 0.77, "optB88-vdW": 0.74, "RPBE": 0.74}}, "reaction_energy_eV": {"covered": {"rev-vdW-DF2": -0.94, "r²SCAN+rVV10": -1.05, "optB88-vdW": -0.86, "signs": "agree"}, "clean": {"rev-vdW-DF2": -0.56, "r²SCAN+rVV10": -0.69, "optB88-vdW": -0.51, "RPBE": -0.49}}, "rates": {"about": "By transition-state theory, at kT/h over the highest in free energy of the top and the two sides, with no tunnelling, diffusion or count of equivalent paths. Where two fragments meet, a constant is per site, and is to be multiplied by both coverages. The adsorbate's atoms vibrate harmonically on a rigid slab, with imaginary modes and those under 50 cm⁻¹ raised to that, which understates the entropy of what is loosely bound. They leave out the layer's own vibrations and the entropy of its arrangements.", "°C": [200, 300, 400], "forward": {"rev-vdW-DF2_zero_point_change_to_the_top_eV": -0.1, "rev-vdW-DF2_prefactor_over_the_top_at_300_°C_per_s": "1.4e+12", "log10_rate_constant_per_s": {"rev-vdW-DF2": [11.3, 11.5, 11.6], "r²SCAN+rVV10": [12.4, 12.4, 12.4], "optB88-vdW": [10.0, 10.4, 10.7], "RPBE": [10.4, 10.7, 11.0], "range": [2.4, 2.0, 1.7], "range_without_RPBE": [2.4, 2.0, 1.7]}}, "backward": {"rev-vdW-DF2_zero_point_change_to_the_top_eV": 0.0, "rev-vdW-DF2_prefactor_over_the_top_at_300_°C_per_s": "1.2e+13", "log10_rate_constant_per_s": {"rev-vdW-DF2": [1.0, 3.2, 4.7], "r²SCAN+rVV10": [1.0, 3.2, 4.7], "optB88-vdW": [0.6, 2.8, 4.4], "RPBE": [0.8, 3.0, 4.5], "range": [0.4, 0.4, 0.3], "range_without_RPBE": [0.4, 0.4, 0.3]}}, "from_the_gas": {"about": "Of an ideal gas that is trapped at every collision, and then either leaves or takes this step, on 15 sites a nm². It assumes a free way to where the path begins, which may be a ready hole in the layer, so the real chance may be orders of magnitude lower.", "collisions_per_site_and_s_at_10_Pa": [12000.0, 11000.0, 10000.0], "log10_chance_per_collision_if_the_way_in_is_free": {"rev-vdW-DF2": [0.0, 0.0, 0.0], "r²SCAN+rVV10": [0.0, 0.0, 0.0], "optB88-vdW": [0.0, 0.0, 0.0], "RPBE": [-4.3, -4.2, -4.1], "range": [4.3, 4.2, 4.1], "range_without_RPBE": [0.0, 0.0, 0.0]}}}, "in_rev-vdW-DF2": {"apart": {"HCOOH*": "O to 1 Rh", "H*": "H to 2 Rh", "COOH*": "O to 1 Rh; C to 1 Rh"}, "along_the_path": {"top": {"eV_against_the_top_on_the_structures_mesh": 0.0, "parting_C2–H3_Å": 1.35, "bonded": "O to 1 Rh; C to 1 Rh; H to 1 Rh"}, "after": {"eV_against_the_top_on_the_structures_mesh": -0.62, "parting_C2–H3_Å": 2.65, "bonded": "O to 1 Rh; C to 1 Rh; H to 3 Rh"}}, "at_the_top": {"bonds_to_the_slab_Å": {"O1–Rh(s)": [2.14], "C2–Rh(s)": [2.01], "H3–Rh(s)": [1.69]}, "own_bonds_Å": {"O1–C2": 1.26, "C2–H3": 1.35, "C2–O4": 1.35, "O4–H5": 0.98}, "bader_charge_e": -0.23, "bader_charges_e": {"O1": -1.07, "C2": 1.31, "H3": 0.01, "O4": -1.06, "H5": 0.58}, "work_function_eV": {"the_layer_alone": 4.52, "with_it": 4.53}, "wavenumbers_cm-1": "177i 48 96 164 252 325 548 653 776 874 1090 1221 1443 1721 3543", "to_the_nearest_spectators_Å": ["H5–O(l) 2.83", "O1–H(l) 3.12", "H3–H(l) 4.23"], "structure_Å": "O1 0.00 0.00 1.87; C2 -0.22 1.23 1.71; H3 -1.51 1.59 1.57; O4 0.41 2.08 2.55; H5 0.15 3.00 2.30; Rh(s) -0.46 -0.83 -0.04; Rh(s) -1.03 1.83 -0.03; O(l) -1.73 5.08 1.94; H(l) 3.11 -0.30 1.78; H(l) -4.68 -1.20 1.88"}}, "notes": ["Some of the clean face's values are from a cell of another width."], "doubts": ["The barrier to getting through the layer from the gas has no estimate here, and may be what limits this step."], "run_times": ["a search for a fragment's layers with the learned potential PET-MAD (260 atoms): 11,988 s on 16 vCPUs (AMD EPYC).", "anneals by molecular dynamics, and relaxations with a learned potential, and not DFT (162 atoms): 139 s on one shared H100.", "relaxations with a learned potential, and not DFT (162 atoms): 3 s on one shared H100.", "rev-vdW-DF2 relaxation of a slab in our DFT code, 4 runs (162 atoms): 449 to 1,946 s each on 16 vCPUs (AMD EPYC).", "rev-vdW-DF2 single point on a slab in our DFT code, with a search for lower electronic states, 4 runs (162 to 167 atoms): 250 to 739 s each on 16 vCPUs (AMD EPYC, Intel Xeon).", "a search for a fragment's poses with the learned potential PET-MAD (125 atoms): 779 s on 16 vCPUs (AMD EPYC).", "a search for a step's saddles with the learned potential PET-MAD, 2 runs (125 to 167 atoms): 2,108 to 3,491 s each on 16 vCPUs (AMD EPYC, Intel Xeon).", "a search for a fragment's poses among spectators with the learned potential PET-MAD (167 atoms): 983 s on 16 vCPUs (AMD EPYC).", "rev-vdW-DF2 search for a saddle and its ends in our DFT code, with the learned potential PET-MAD choosing the steps (167 atoms): 4,714 s on 16 vCPUs (Intel Xeon).", "r²SCAN+rVV10 single point on a slab in our DFT code, with a search for lower electronic states, 2 runs (162 to 167 atoms): 286 to 305 s each on 16 vCPUs (AMD EPYC).", "optB88-vdW single point on a slab in our DFT code, with a search for lower electronic states, 2 runs (162 to 167 atoms): 106 to 116 s each on 16 vCPUs (AMD EPYC).", "RPBE single point on a slab in our DFT code, with a search for lower electronic states, 2 runs (162 to 167 atoms): 128 to 209 s each on 16 vCPUs (Intel Xeon).", "rev-vdW-DF2 force constants of an adsorbate by finite differences in our DFT code (167 atoms): 1,845 s on 16 vCPUs (AMD EPYC)."]}